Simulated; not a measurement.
{"formula": "CaCoRhAs2", "space_group": "I-4m2", "property": "magnetic ground state among collinear orders", "method": {"name": "r²SCAN", "program": "dft", "known_error": "On metals of V to Ni other than oxides and halides in our tests, it told rightly whether a magnet has a net moment or is an antiferromagnet in 82 of 96, made strong magnets' net moments 14% too large on average, and gave moments to 13 of 22 that have no magnetic order. Its competing phases and elements may have used any of our builds. Put on one zero, their energies agreed within 0.13 meV per atom in nine of ten, but about one magnetic run in fifty ended in another state."}, "notes": ["The moments are spins alone, and a site's is that within a sphere whose radius is about 0.4 of its atom's shortest bond.", "r²SCAN puts the magnetic metals Cr, Fe and Co too low in energy beside many of their compounds, so one that has been made can seem unstable, most of all where that element is among its competing phases.", "Plain r²SCAN's moments in the antiferromagnetic metals that we tested were about right where the measured ones are large, but 1 to 2 μB too high where those are about 2 μB or less. Plain r²SCAN also gives moments, small or large, to many metals that have no magnetic order."], "caution": "Some of these results are doubtful; see the notes after them.", "values": {"magnetic_order": "antiferromagnetic", "kind_of_order_is_decided_in_this_method": true, "net_moment_μB_per_formula_unit": 0.0, "site_moments_μB": {"Co": [1.43, -1.43]}, "list_of_orders": [{"order": "the ground state's order (spins opposed in all of the Co–Co pairs at 4.12 Å, none at 5.83 Å and half at 5.88 Å)", "energy_meV_per_magnetic_atom": -3.3}, {"order": "parallel spins", "energy_meV_per_magnetic_atom": 0}, {"order": "spins opposed in none of the Co–Co pairs at 4.12 Å, none at 5.83 Å and all at 5.88 Å", "energy_meV_per_magnetic_atom": 12.4}, {"order": "spins opposed in half of the Co–Co pairs at 4.12 Å, half at 5.83 Å and 1/4 at 5.88 Å", "energy_meV_per_magnetic_atom": 44}]}, "structure": {"cell": {"a": 4.095, "c": 10.368}, "sites": [["Ca", "2a", 0, 0, 0], ["Co", "2c", 0, 0.5, 0.25], ["Rh", "2d", 0, 0.5, 0.75], ["As", "4e", 0, 0, 0.371]], "relaxed_in": "r²SCAN", "starting_structure": "a calculated one from the Alexandria database"}, "ground_state": {"method": "r²SCAN", "program": "dft", "energy_above_hull_meV_per_atom": 37}, "notes_on_the_results": {"notes": ["By their coarse meshes of k-points, the list's energies can be several meV off.", "Spins are opposed in all of the Co–Co pairs at 4.09 Å and in none at 5.79 Å. The spins form alternating (110) layers, 2.9 Å apart.", "This is the lowest state found from six collinear starts. The list's distances and energies, per Co, are from rougher runs with fewer k-points, on the structure relaxed from parallel spins. With the two compared states relaxed and with the full k-points, this state lies 16.5 meV per Co below parallel spins. The list leaves out further states, from +90 up.", "This order ends lower than in the list, after a relaxation that strains the crystal by up to 1.6%."]}}